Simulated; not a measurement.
{"formula": "Ba2SiO4", "space_group": "Pnma", "property": "relaxed structure and ground state", "method": {"name": "optB86b-vdW", "program": "VASP 6.6.1", "in_general": "The crystal is relaxed with density functional theory in VASP, a plane-wave PAW code, using optB86b-vdW, a nonlocal van der Waals functional, with spin. DFT starts from a learned potential's guess (PET-MAD or PET-OMat) where that lies near the starting structure, and from the starting structure too where the guess goes far. A few collinear magnetic orders are tried wherever a moment survives, and the relaxation keeps the starting symmetry unless such an order lowers it. All this is at 0 K, for perfectly ordered crystals, without zero-point energy, spin–orbit coupling or a Hubbard U. VASP gives the energies, forces and stresses, and our own optimiser moves the atoms and the cell, with the stress corrected for the finite cutoff."}, "structure": {"cell": {"a": 7.505, "b": 5.781, "c": 10.224}, "sites": [["Ba", "4c", 0.0097, 0.25, 0.1937], ["Ba", "4c", 0.3408, 0.25, 0.9151], ["Si", "4c", 0.2718, 0.25, 0.5792], ["O", "4c", 0.1937, 0.25, 0.427], ["O", "4c", 0.4905, 0.25, 0.5852], ["O", "8d", 0.1907, 0.0165, 0.6496]], "relaxed_in": "optB86b-vdW", "starting_structure": "a calculated one from the Materials Project", "before_relaxation": {"space_group": "Pnma", "cell": {"a": 7.559, "b": 5.828, "c": 10.284}, "sites": [["Ba", "4c", 0.0081, 0.25, 0.1937], ["Ba", "4c", 0.3398, 0.25, 0.9149], ["Si", "4c", 0.2717, 0.25, 0.5801], ["O", "4c", 0.1927, 0.25, 0.4303], ["O", "4c", 0.4873, 0.25, 0.5839], ["O", "8d", 0.1935, 0.0198, 0.6509]]}}, "values": {"volume_Å3_per_atom": 15.84, "density_g_per_cm3": 5.49, "formation_energy_eV_per_atom": -3.191, "band_gap_eV": 4.95, "least_direct_gap_eV": 4.95, "magnetic_order": "none"}, "notes_on_the_results": {"notes": ["Relaxed Ba₂SiO₄: space group Pnma, 28 atoms in the primitive cell, 15.84 Å³ per atom, 5.49 g/cm³", "Neighbours: Ba1 has 9 O at 2.67 to 3.10 Å. Ba2 has 10 O at 2.63 to 3.23 Å and 1 Si at 3.24 Å [1 more O at 3.56 Å]. Si has 4 O (1 at 1.64, 2 at 1.65 and 1 at 1.66 Å) [SiO₄ tetrahedron, angles 106 to 113°]. O1 has 1 Si at 1.66 Å and 5 Ba at 2.67 to 3.10 Å. O2 has 1 Si at 1.64 Å and 4 Ba (1 at 2.63, 1 at 2.86 and 2 at 3.10 Å). O3 has 1 Si at 1.65 Å and 5 Ba at 2.68 to 3.23 Å. The shortest Ba–Ba distance is 3.78 Å.", "Formation energy: −3.191 eV per atom, from bcc Ba (space group Im-3m), Si (space group Fd-3m) and O₂ molecules.", "Magnetism: no moments survive from a start with parallel spins.", "Band gap (optB86b-vdW): 4.95 eV, direct, at Γ."]}, "run_times": {"this_calculation": ["VASP, optB86b-vdW single point, 2 runs (28 atoms): 2.0 min (48 k-points) and 2.2 min (12 k-points, spin-polarised, light settings) on 32 vCPUs (Intel Xeon).", "The learned potential PET-OMat, finite-difference Hessian to precondition DFT's relaxation (28 atoms): 17 s on 4 vCPUs (Intel Xeon).", "VASP, optB86b-vdW relaxation (28 atoms, 12 k-points, 3 steps): 4.0 min on 32 vCPUs (Intel Xeon).", "VASP, optB86b-vdW single point with band energies (28 atoms, 24 k-points, bands at 81 k-points): 5.2 min on 32 vCPUs (Intel Xeon).", "Together these used 7.2 vCPU-hours."]}}